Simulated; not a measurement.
{"formula": "SrAuBi", "space_group": "P-6m2", "property": "band gap", "method": {"name": "HSE06, without phonons or spin–orbit coupling, but for the values that name the coupling", "program": "dft", "known_error": "In our tests HSE06 closed several narrow gaps, of up to 0.3 eV, and an optical one of 0.75 eV. A zero can also be false where the real crystal has a lower symmetry."}, "structure": {"cell": {"a": 4.786, "c": 4.538}, "sites": [["Sr", "1a", 0, 0, 0], ["Au", "1d", "1/3", "2/3", 0.5], ["Bi", "1f", "2/3", "1/3", 0.5]], "relaxed_in": "r²SCAN+rVV10", "starting_structure": "a calculated one from the Alexandria database"}, "values": {"band_gap_eV": 0.0, "band_gap_with_spin_orbit_eV": 0.0}, "ground_state": {"method": "r²SCAN+rVV10", "program": "dft", "energy_above_hull_meV_per_atom": 51, "band_gap_eV": 0.0, "band_gap_with_spin_orbit_eV": 0.0, "magnetic_order": "none"}, "notes_on_the_results": {"notes": ["When HSE06 is made self-consistent with spin–orbit coupling, there is still no gap.", "The remaining notes are on the crystal's structure and ground state.", "The crystal lies 51 meV per atom above another structure of this formula, in space group P6_3/mmc."]}, "run_times": {"this_property": ["HSE06 single point with band energies (3 atoms, 6×6×6 k-mesh, bands at 2 k-points): 24 s on 16 vCPUs (Intel Xeon).", "r²SCAN+SOC single point with band energies (3 atoms, 392 k-points, with a search for the band edges over many further k-points): 39 s on 4 vCPUs (Intel Xeon).", "HSE06+SOC single point with band energies (3 atoms, 6×6×6 k-mesh, bands at 1 k-point): 41 s on 16 vCPUs (AMD EPYC).", "r²SCAN single point, 2 runs (3 atoms): 7 s (5×5×5 k-mesh) and 33 s (2,940 k-points) on 4 vCPUs (Intel Xeon).", "r²SCAN single point with band energies (3 atoms, 576 k-points, bands at 210 k-points): 16 s on 4 vCPUs (Intel Xeon).", "Together these used 24 vCPU-minutes."]}}